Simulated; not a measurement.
{"formula": "BiNiSe", "space_group": "P2_13", "property": "band gap", "method": {"name": "HSE06, without phonons or spin–orbit coupling, but for the values that name the coupling", "program": "dft", "known_error": "In our tests HSE06 closed several narrow gaps, of up to 0.3 eV, and an optical one of 0.75 eV. A zero can also be false where the real crystal has a lower symmetry."}, "notes": ["The calculation keeps the crystal's symmetry, so it could miss a gap that needs orbitals or charges to order, or atoms to pair."], "structure": {"cell": {"a": 6.219}, "sites": [["Bi", "4a", 0.1149, 0.1149, 0.1149], ["Ni", "4a", 0.7676, 0.7676, 0.7676], ["Se", "4a", 0.3746, 0.3746, 0.3746]], "relaxed_in": "r²SCAN", "starting_structure": "a calculated one from the Materials Project"}, "values": {"band_gap_eV": 0.0, "band_gap_with_spin_orbit_eV": 0.0}, "ground_state": {"method": "r²SCAN", "program": "dft", "energy_above_hull_meV_per_atom": 15, "band_gap_eV": 0.0, "band_gap_with_spin_orbit_eV": 0.0, "magnetic_order": "none"}, "notes_on_the_results": {"notes": ["When HSE06 is made self-consistent with spin–orbit coupling, there is still no gap."]}, "run_times": {"this_property": ["HSE06 single point with band energies (12 atoms, 54 k-points, bands at 3 k-points): 88 s on 16 vCPUs (AMD EPYC).", "HSE06 single point (12 atoms, 54 k-points): 38 s on 16 vCPUs (AMD EPYC).", "r²SCAN+SOC single point with band energies (12 atoms, 108 k-points, with a search for the band edges over many further k-points): 27 s on 16 vCPUs (AMD EPYC).", "HSE06+SOC single point with band energies (12 atoms, 54 k-points, bands at 2 k-points): 7.2 min on 32 vCPUs (AMD EPYC).", "Together these used 4.5 vCPU-hours."]}}